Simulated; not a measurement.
{"formula": "BiIrSe", "space_group": "P2_13", "property": "large polarons", "method": {"name": "r²SCAN, by Fröhlich's model and Feynman's solution of it, from the band masses, the Born charges and the vibrations at Γ", "program": "dft", "known_error": "In our tests on six simple semiconductors and halides, the electrons' coupling lay within 20% of the value that follows from measurements in five (listed by Devreese, arXiv:cond-mat/0004497) and was half of it in CuCl (whose measured phonon we took from memory), and holes, edges of d or f bands and compounds of Pb, Bi or Po weren't tested."}, "notes": ["Spin–orbit coupling is left out. Where an edge is made of the levels of Bi or Ir or Se, other than s levels, it can change that carrier's mass severalfold, and the other values change with the mass.", "Masses are in electron masses, at the polar phonons' energy from each band edge, and α is the Fröhlich coupling. The model leaves out short-range forces, which can trap a carrier whatever its α.", "Here k is in the reciprocal vectors of the cell that is given.", "The remaining notes are on the crystal's structure and ground state.", "Without spin–orbit coupling, the gap in r²SCAN of a compound of Pb, Bi or Po can be far wider than the real one, as it is in PbTe and Bi₂Te₃.", "With spin–orbit coupling a gap in r²SCAN is usually too narrow, so it needn't be nearer the real one than the gap without."], "caution": "Some of these results are doubtful; see the notes after them.", "values": {"electron_frohlich_coupling": 0.203, "electron_polaron_binding_meV": 3.9, "electron_polaron_mass_m_e": 0.4, "hole_frohlich_coupling": 0.196, "hole_polaron_binding_meV": 3.8, "hole_polaron_mass_m_e": 0.38, "mean_longitudinal_polar_phonon_meV": 19}, "structure": {"cell": {"a": 6.345}, "sites": [["Bi", "4a", 0.3703, 0.3703, 0.3703], ["Ir", "4a", 0.0132, 0.0132, 0.0132], ["Se", "4a", 0.6208, 0.6208, 0.6208]], "relaxed_in": "r²SCAN", "starting_structure": "a calculated one from the Materials Project"}, "ground_state": {"method": "r²SCAN", "program": "dft", "energy_above_hull_meV_per_atom": 0, "magnetic_order": "none"}, "notes_on_the_results": {"notes": ["ε∞ is 20.92 and ε₀ is 27.5, and 1/ε∞ − 1/ε₀, as a mean over directions, is 0.0114. The longitudinal polar modes that screen most lie between 11 and 27 meV.", "Electrons, at a point near k = (0.46, 0.46, 0.46): the conductivity mass is 0.38, and α uses ⟨√m⟩² = 0.44. Summed over the polar modes, α is 0.20, and with a mean phonon of 19 meV the length √(ħ/2mω) is 21.1 Å. The polaron is bound by 3.9 meV, and its mass is 0.40. With the band's anisotropy, the coupling adds to the polaron's mass, to first order, as α = 0.25 would in a round band. By direction and band, the masses run from about 0.23 to 3.3 or more, so one mass stands for them only roughly.", "Holes, at a point near k = (0.35, 0, 0.32): the conductivity mass is 0.37, and α uses ⟨√m⟩² = 0.41. Summed over the polar modes, α is 0.20, and with a mean phonon of 19 meV the length √(ħ/2mω) is 21.9 Å. The polaron is bound by 3.8 meV, and its mass is 0.38.", "Each band within 0.12 eV of an edge is calculated out to 0.4 Å⁻¹ from it, and interpolated smoothly between the calculated directions. The conductivity mass is from the carriers' mean squared speed in those bands, by Boltzmann's weights. Their kT is set to two fifths of the phonons' energy, so that a parabolic band's current would be carried at that energy.", "For the coupling and the range of masses, a band is taken as a parabola in each direction, which understates α and the polaron's mass where it flattens further out. Where it doesn't reach the phonons' energy, the parabola is fitted where it comes nearest to that, and is rough. In the coupling, a split-off band counts by its Boltzmann factor at 300 K, or is left out if it's over 0.04 eV away and flat in some direction. A polaron's mass is the conductivity mass times the factor that Feynman's whole solution gives for the ellipsoid that best fits its band.", "With so narrow a calculated gap, ε∞ and a light band's mass can be far off, and the polarons' values with them."]}, "run_times": {"this_property": ["r²SCAN DFPT Γ-point phonons, permittivity and Born charges with their ground state (12 atoms, 5×5×5 k-mesh, 5×5×5 k-mesh for the density and further k-points of its own for the field's response): 78 s on 16 vCPUs (AMD EPYC).", "r²SCAN single point with band energies, 2 runs (12 atoms, 5×5×5 k-mesh): 21 s (bands at 134 k-points) and 23 s (bands at 197 k-points) on 16 vCPUs (AMD EPYC).", "r²SCAN single point with band energies, 3 runs (12 atoms, 5×5×5 k-mesh): from 11 s (bands at 1 k-point) to 73 s (bands at 169 k-points) on 4 vCPUs (Intel Xeon), summing to 96 s.", "Together these used 39 vCPU-minutes."]}}